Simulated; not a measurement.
{"formula": "NiAl2O4", "space_group": "P4_122", "property": "orbital make-up of the electronic states", "method": {"name": "r²SCAN+U (U = 2.4 eV on Ni), with Löwdin's projections of the states", "program": "our DFT code", "known_error": "In our tests on eleven compounds of Cr to Ni, VASP's U, which acts on other orbitals than our DFT code's, gave the d states 1 to 9 points more of the valence edge, in one made the lowest empty state another band's, and moved the d states' centre up by up to 0.4 eV and the anion's p down by up to 0.6 in the five where those were compared, while another choice of orbitals often changes a share by 10 to 60% of itself."}, "notes": ["Our DFT code projects the states on free atoms' orbitals, made orthogonal by Löwdin's method, and our own script averages over energy, so counts and shares are approximate.", "A shell's centre is the mean energy of the middle 80% of its filled states, over all its element's atoms, and its marks are the means around their 10% and 90% points. Its count includes its share of the bonds, so a formally empty shell has one too.", "What a shell has below the lowest energy that is counted, as in the 2s bands of N, O and F, is left out, so its count can be short.", "Energies are from the valence-band top, and states are counted down to −12 eV. A shell may have gaps between its marks, so its centre is a mean and needn't be a level. Weight in a distant band can pull a mark far out, and the centre too.", "The U lowers the filled states of the shell that it acts on and raises the empty ones, so these figures depend on its size.", "The shares of the highest filled and the lowest empty state are means over any states that are degenerate with them. Those within 0.3 eV can differ, since a flatter band nearby can outweigh that state.", "The rest of the states lies in shells that aren't named, such as most elements' outer s, or in no orbital, as between the atoms. Most metals' empty p shells aren't projected on, so their neighbours' counts and shares take in part of that weight.", "The remaining notes are on the crystal's structure and ground state.", "In our tests on oxides of divalent Mn or Ni, the gap in r²SCAN with a U was mostly too narrow, by up to 1.8 eV.", "r²SCAN+U can choose the wrong magnetic order, or give one to a crystal that really has none."], "structure": {"cell": {"a": 5.699, "c": 7.998}, "sites": [["Ni", "4a", 0, 0.247, 0], ["Al", "4b", 0.5, 0.2457, 0], ["Al", "4c", 0.2551, 0.2551, 0.375], ["O", "8d", 0.0103, 0.2671, 0.7428], ["O", "8d", 0.2662, 0.4915, 0.9883]], "relaxed_in": "r²SCAN+U (U = 2.4 eV on Ni)", "starting_structure": "a calculated one from the Open Quantum Materials Database"}, "values": {"filled_shells": {"Ni 3d": {"electrons_per_atom": 8.2, "centre_eV": -2.29, "lower_mark_eV": -5.2, "upper_mark_eV": -0.5}, "Al 3p": {"electrons_per_atom": 0.7, "centre_eV": -4.64, "lower_mark_eV": -6.5, "upper_mark_eV": -2.3}, "O 2p": {"electrons_per_atom": 5.2, "centre_eV": -3.39, "lower_mark_eV": -6.1, "upper_mark_eV": -1.0}}, "shares_within_0.3_eV_of_the_valence_band_top_percent": {"O 2p": 66, "Ni 3d": 30, "Al 3p": 1, "the rest": 3}, "shares_within_0.3_eV_of_the_conduction_band_bottom_percent": {"Ni 3d": 82, "O 2p": 12, "Al 3p": 2, "the rest": 4}, "shares_of_the_highest_filled_state_percent": {"O 2p": 72, "Ni 3d": 26, "Al 3p": 1, "the rest": 1}, "shares_of_the_lowest_empty_state_percent": {"Ni 3d": 82, "O 2p": 11, "Al 3p": 3, "the rest": 4}}, "ground_state": {"method": "r²SCAN+U", "program": "our DFT code", "energy_above_hull_meV_per_atom": 0, "magnetic_order": "antiferromagnetic"}, "run_times": {"this_property": ["Our DFT code, r²SCAN+U single point with density of states (56 atoms, 36 k-points, 7×7×7 k-mesh for the density of states, spin-polarised): 3.6 min on 16 vCPUs (AMD EPYC)."]}}